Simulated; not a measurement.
{"formula": "K2Li3FeO4", "space_group": "P2_1/c", "property": "band gap", "method": {"name": "HSE06, without phonons or spin–orbit coupling", "program": "dft", "known_error": "In our tests on 44 magnetic insulators of 3d metals, HSE06 missed the measured gap, mostly an edge of absorption, by 0.7 eV on average, and was usually too wide."}, "notes": ["Excitations within a partly filled d shell can absorb light far below this gap.", "Coordinates of k are in the reciprocal axes of the conventional cell.", "The remaining notes are on the crystal's structure and ground state.", "r²SCAN+U can choose the wrong magnetic order, or give one to a crystal that really has none."], "values": {"band_gap_eV": 4.61, "gap_type": "direct", "valence_top_at": "Γ", "conduction_bottom_at": "Γ", "least_direct_gap_eV": 4.61, "sizes_of_the_largest_moments_within_atomic_spheres_μB": {"Fe": 3.74, "O": 0.2}}, "structure": {"cell": {"a": 5.546, "b": 8.745, "c": 10.975, "beta": 111.3}, "sites": [["K", "4e", 0.2019, 0.007, 0.3605], ["K", "4e", 0.2182, 0.2257, 0.6081], ["Li", "4e", 0.1194, 0.7386, 0.7007], ["Li", "4e", 0.1256, 0.0079, 0.9286], ["Li", "4e", 0.404, 0.5349, 0.2967], ["Fe", "4e", 0.4001, 0.712, 0.563], ["O", "4e", 0.2426, 0.549, 0.6225], ["O", "4e", 0.2418, 0.1763, 0.8553], ["O", "4e", 0.265, 0.6895, 0.3791], ["O", "4e", 0.2803, 0.6063, 0.1154]], "relaxed_in": "r²SCAN+U (U = 2.5 eV on Fe)", "starting_structure": "a calculated one from the Materials Project"}, "ground_state": {"method": "r²SCAN+U", "program": "dft", "energy_above_hull_meV_per_atom": 0, "band_gap_eV": 3.45, "magnetic_order": "antiferromagnetic"}, "notes_on_the_results": {"notes": ["The valence bands are as high at the zone-boundary point k = (0, 0, 0.5), to within 0.01 eV."]}, "run_times": {"this_property": ["HSE06 single point with band energies (40 atoms, 18 k-points, bands at 7 k-points, spin-polarised): 4.8 min on 16 vCPUs (AMD EPYC)."]}}